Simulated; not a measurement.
{"formula": "BaAu2SnBi", "space_group": "I-4m2", "property": "Bader charges", "method": {"name": "r²SCAN+rVV10, with Bader's analysis of the density", "program": "our DFT code", "known_error": "In our tests on over 100 crystals, our DFT code's and VASP's mean charges of an element differed by 0.01 e in the median, and by about 0.3 e at most, in perchlorates, where our DFT code's match a calculation with all the electrons."}, "notes": ["A Bader charge is not an oxidation state: in a salt it's usually smaller, and in an alloy it also counts how the atoms share the space.", "Our own script averages the atoms' charges, and gives any maximum of the density on a bond between two like atoms of a non-metal or metalloid to those atoms.", "Electrons between the atoms, as in an electride, count as an atom's unless the density has a maximum there.", "The values leave out spin–orbit coupling."], "values": {"mean_charges_e": {"Ba": 1.35, "Au": -0.84, "Sn": 0.22, "Bi": 0.11}, "mean_basin_volumes_Å3": {"Ba": 27.6, "Au": 27.7, "Sn": 25.6, "Bi": 28.1}}, "structure": {"cell": {"a": 4.757, "c": 12.08}, "sites": [["Ba", "2a", 0, 0, 0], ["Au", "4e", 0, 0, 0.3881], ["Sn", "2c", 0, 0.5, 0.25], ["Bi", "2d", 0, 0.5, 0.75]], "relaxed_in": "r²SCAN+rVV10", "starting_structure": "a calculated one from the Alexandria database"}, "ground_state": {"method": "r²SCAN+rVV10", "program": "our DFT code", "energy_above_hull_meV_per_atom": 68, "magnetic_order": "none"}, "notes_on_the_results": {"notes": ["The remaining notes are on the crystal's structure and ground state.", "The crystal lies 68 meV per atom above another structure of this formula, one built by analogy with a form of BaPt₂SnBi, in space group P2_1/m."]}, "run_times": {"this_property": ["Our DFT code, r²SCAN+rVV10 single point with Bader charges (5 atoms, 864 k-points): 33 s on 4 vCPUs (Intel Xeon)."]}}